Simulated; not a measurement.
{"formula": "BaSb2Se4", "space_group": "P2_1/c", "property": "Mössbauer parameters", "of": {"nucleus": "121Sb"}, "method": {"name": "r²SCAN+rVV10", "program": "dft", "known_error": "In our tests its isomer shifts missed 16 measured ones by 0.5 mm/s on average, and its quadrupole couplings missed 83 measured ones of various elements, three of them Sb's, by 10% in the median."}, "notes": ["The parameters are for atoms at rest. Velocities are for the γ ray of 37.13 keV. The coupling is eQVzz, for the ground level's tabulated quadrupole moment Q of −543 mb (Stone, IAEA, INDC(NDS)-0833, 2021). A site's number counts its element's sites in the structure's order.", "The isomer shift is against InSb, from the density at the nucleus by a straight line that is fitted to the measured shifts of 16 sites. In our tests that line put InSb itself at +0.47 mm/s, and not at zero. How well it ranks similar crystals hasn't been tested.", "Spin–orbit coupling is left out, which can move the gradients at and beside Sb. In our tests it moved some heavy elements' by next to nothing, and Bi's in Bi₂Se₃ by over half.", "The remaining notes are on the crystal's structure and ground state.", "The gap in r²SCAN+rVV10 is typically 20 to 30% too narrow, by our tests."], "values": {"sites": {"Sb1": {"isomer_shift_mm_per_s": -5.55, "quadrupole_coupling_mm_per_s": 8.89, "Vzz_1e21_V_per_m2": -20.3, "asymmetry": 0.12, "Vzz_axis": "at 27° to its shortest bond (to Se)"}, "Sb2": {"isomer_shift_mm_per_s": -4.5, "quadrupole_coupling_mm_per_s": 8.46, "Vzz_1e21_V_per_m2": -19.3, "asymmetry": 0.28, "Vzz_axis": "at 59° to its shortest bond (to Se)"}, "Sb3": {"isomer_shift_mm_per_s": -5.61, "quadrupole_coupling_mm_per_s": 9.12, "Vzz_1e21_V_per_m2": -20.8, "asymmetry": 0.51, "Vzz_axis": "at 29° to its shortest bond (to Se)"}, "Sb4": {"isomer_shift_mm_per_s": -5.94, "quadrupole_coupling_mm_per_s": 5.5, "Vzz_1e21_V_per_m2": -12.5, "asymmetry": 0.08, "Vzz_axis": "at 32° to its shortest bond (to Se)"}}, "mean_isomer_shift_mm_per_s": -5.4}, "structure": {"cell": {"a": 8.572, "b": 20.863, "c": 12.495, "beta": 132.21}, "sites": [["Ba", "4e", 0.1572, 0.1913, 0.1053], ["Ba", "4e", 0.3378, 0.7039, 0.8951], ["Sb", "4e", 0.0106, 0.5058, 0.3551], ["Sb", "4e", 0.1611, 0.6224, 0.1422], ["Sb", "4e", 0.3773, 0.1108, 0.882], ["Sb", "4e", 0.3956, 0.0347, 0.5936], ["Se", "4e", 0.0168, 0.0362, 0.6654], ["Se", "4e", 0.1906, 0.6454, 0.3595], ["Se", "4e", 0.2017, 0.2172, 0.8564], ["Se", "4e", 0.2321, 0.1553, 0.5717], ["Se", "4e", 0.2343, 0.5879, 0.6787], ["Se", "4e", 0.3174, 0.7301, 0.1461], ["Se", "4e", 0.3643, 0.0584, 0.0695], ["Se", "4e", 0.3978, 0.0758, 0.3967]], "relaxed_in": "r²SCAN+rVV10", "starting_structure": "a measured one from the Crystallography Open Database"}, "ground_state": {"method": "r²SCAN+rVV10", "program": "dft", "energy_above_hull_meV_per_atom": 0, "magnetic_order": "none"}, "notes_on_the_results": {"notes": ["By Löwdin's projections, Sb1's valence shell holds 1.85 s and 2.53 p electrons, of which the p orbital along the axis of Vzz holds 0.94 electrons, and the two across it 0.79 each on average; Sb2's valence shell holds 1.82 s and 2.56 p electrons, of which the p orbital along the axis of Vzz holds 1.00 electrons, and the two across it 0.78 each on average; Sb3's valence shell holds 1.86 s and 2.50 p electrons, of which the p orbital along the axis of Vzz holds 0.94 electrons, and the two across it 0.78 each on average. These counts move charge from anions to cations, so they compare only between sites with like neighbours, and to about 0.03 electron. In our tests such counts followed large changes of a gradient, but not always those of about 10%. In a few test crystals an s electron was worth about −19 mm/s of shift, and a p electron +1."]}, "run_times": {"this_property": ["r²SCAN+rVV10 single point with electric field gradients (56 atoms, 24 k-points): 1.8 min on 16 vCPUs (AMD EPYC).", "r²SCAN+rVV10 single point (56 atoms, 24 k-points): 2.9 min on 16 vCPUs (AMD EPYC).", "Together these used 75 vCPU-minutes."]}}